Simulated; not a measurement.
{"formula": "La3SnSb", "space_group": "Cmmm", "property": "Mössbauer parameters", "of": {"nucleus": "119Sn"}, "method": {"name": "r²SCAN+rVV10", "program": "dft", "known_error": "In our tests its isomer shifts missed 27 measured ones by 0.12 mm/s on average, and its splittings were typically a quarter off, and too large for tin(II)."}, "notes": ["The parameters are for atoms at rest. Velocities are for the γ ray of 23.87 keV. The splitting has the sign of eQVzz, for the excited level's tabulated quadrupole moment Q of −132 mb (Stone, IAEA, INDC(NDS)-0833, 2021).", "The isomer shift is against CaSnO₃ or SnO₂, from the density at the nucleus by a straight line that is fitted to the measured shifts of 27 sites. How well it ranks similar crystals hasn't been tested.", "Spin–orbit coupling is left out, which can move the gradients at and beside Sn and Sb. In our tests it moved some heavy elements' by next to nothing, and Bi's in Bi₂Se₃ by over half.", "Where the asymmetry is near 1, the signs and Vzz's axis say little."], "structure": {"cell": {"a": 12.107, "b": 12.323, "c": 4.443}, "sites": [["La", "4e", 0.25, 0.25, 0], ["La", "4h", 0.1553, 0, 0.5], ["La", "4j", 0, 0.3464, 0.5], ["Sn", "4g", 0.3536, 0, 0], ["Sb", "4i", 0, 0.1493, 0]], "relaxed_in": "r²SCAN+rVV10", "starting_structure": "a calculated one, made by putting other elements into a structure from the Materials Project or the Crystallography Open Database and relaxing it with the learned potential PET-OMat"}, "values": {"sites": {"Sn": {"isomer_shift_mm_per_s": 1.9, "quadrupole_splitting_mm_per_s": 0.74, "Vzz_1e21_V_per_m2": 7.72, "asymmetry": 0.98}}}, "ground_state": {"method": "r²SCAN+rVV10", "program": "dft", "energy_above_hull_meV_per_atom": 21, "magnetic_order": "none"}, "notes_on_the_results": {"notes": ["At Sn the asymmetry is so near 1 that the quadrupole splitting and Vzz have no sign.", "By Löwdin's projections, Sn's valence shell holds 1.37 s and 3.11 p electrons, of which the p orbital along the axis of Vzz holds 1.11 electrons, and the two across it 1.00 each on average. These counts move charge from anions to cations, so they compare only between sites with like neighbours, and to about 0.03 electron. In our tests an imbalance of under 0.2 electron followed the gradient poorly. In a few test crystals an s electron was worth about +3.6 mm/s of shift, and a p electron −0.4."]}, "run_times": {"this_property": ["r²SCAN+rVV10 single point with electric field gradients, 2 runs (10 atoms): 22 s (576 k-points) and 33 s (1,200 k-points) on 16 vCPUs (AMD EPYC).", "r²SCAN+rVV10 single point (10 atoms, 256 k-points): 19 s on 16 vCPUs (AMD EPYC).", "Together these used 20 vCPU-minutes."]}}